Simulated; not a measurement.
{"formula": "Eu3Sb4S9", "space_group": "Pnma", "property": "the band gap in LAK, TASK, mTASK or HLE17, semilocal stand-ins for a hybrid", "method": {"name": "a meta-GGA made for gaps, starting from the crystal as relaxed in r²SCAN", "program": "VASP 6.6.1", "settings": {"functional": "mTASK"}, "in_general": "Each meta-GGA is self-consistent on the ground state's structure and magnetic order, without spin–orbit coupling. Against measured gaps, our mean signed errors for s–p semiconductors and for insulators over 4.5 eV were: TASK +0.1 and −0.5 eV, mTASK +0.4 and +0.5, LAK −0.2 and −2.4, HLE17 −0.3 and −1.7, and r²SCAN −0.6 and −2.5. All were low for oxides with empty d shells, and TASK averaged −0.7 in oxides and fluorides. VASP gives the levels, and our own scripts find the band edges. Any check in GPAW calls Libxc through a wrapper of our own for LAK and HLE17, and makes some of its PAW files afresh.", "caveats": ["The ground state's runs didn't search the filling of the open d or f shell, so a state of lower energy, perhaps with a gap, may have been missed."]}, "values": {"band_gap_in_mTASK_in_eV": null, "excess_of_the_least_direct_gap_over_the_band_gap_in_mTASK_in_eV": null}, "structure": {"cell": {"a": 16.271, "b": 4.006, "c": 24.175}, "sites": [["Eu", "4c", 0.0534, 0.25, 0.2321], ["Eu", "4c", 0.1234, 0.25, 0.0559], ["Eu", "4c", 0.3239, 0.25, 0.1769], ["Sb", "4c", 0.0931, 0.25, 0.8981], ["Sb", "4c", 0.1633, 0.25, 0.5106], ["Sb", "4c", 0.2538, 0.25, 0.8208], ["Sb", "4c", 0.4699, 0.25, 0.8886], ["S", "4c", 0.0425, 0.25, 0.7007], ["S", "4c", 0.1328, 0.25, 0.3434], ["S", "4c", 0.2501, 0.25, 0.5934], ["S", "4c", 0.2571, 0.25, 0.9696], ["S", "4c", 0.299, 0.25, 0.7244], ["S", "4c", 0.3594, 0.25, 0.3023], ["S", "4c", 0.4355, 0.25, 0.0759], ["S", "4c", 0.4373, 0.25, 0.4644], ["S", "4c", 0.4515, 0.25, 0.6365]], "relaxed_in": "r²SCAN", "starting_structure": "a measured one from the Crystallography Open Database"}, "notes_on_the_results": {"notes": ["Band gap in mTASK, by VASP, on the structure and in the magnetic order that r²SCAN gave: not settled, since the electrons did not reach self-consistency. VASP's last run ended with a residual of 259 in the density, where under 0.02 is needed."]}, "run_times": {"this_calculation": ["VASP, mTASK ground state and band-edge search, including its r²SCAN start, with its SCF unconverged (64 atoms, 20 k-points, spin-polarised): 19 h on 60 vCPUs (AMD EPYC)."]}}